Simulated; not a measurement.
{"formula": "TaPt8Zn2", "space_group": "C2/m", "property": "Bader charges", "method": {"name": "r²SCAN, with Bader's analysis of the density", "program": "our DFT code", "known_error": "In our tests on over 100 crystals, our DFT code's and VASP's mean charges of an element differed by 0.01 e in the median, and by about 0.3 e at most, in perchlorates, where our DFT code's match a calculation with all the electrons."}, "notes": ["Sites are numbered by element in the order of the structure's list, and are given only where an element's atoms differ by 0.05 e or more.", "A Bader charge is not an oxidation state: in a salt it's usually smaller, and in an alloy it also counts how the atoms share the space.", "Our own script averages the atoms' charges, and gives any maximum of the density on a bond between two like atoms of a non-metal or metalloid to those atoms.", "Electrons between the atoms, as in an electride, count as an atom's unless the density has a maximum there.", "The values leave out spin–orbit coupling."], "structure": {"cell": {"a": 14.049, "b": 3.976, "c": 6.243, "beta": 107.36}, "sites": [["Ta", "2a", 0, 0, 0], ["Pt", "4i", 0.0974, 0, 0.4523], ["Pt", "4i", 0.1822, 0, 0.9265], ["Pt", "4i", 0.3626, 0, 0.8146], ["Pt", "4i", 0.4539, 0, 0.2746], ["Zn", "4i", 0.278, 0, 0.3628]], "relaxed_in": "r²SCAN", "starting_structure": "a calculated one from the Alexandria database"}, "values": {"mean_charges_e": {"Ta": 1.88, "Pt": -0.41, "Zn": 0.7}, "charges_of_unlike_sites_e": {"Pt1": -0.43, "Pt2": -0.37, "Pt3": -0.47, "Pt4": -0.37}, "mean_basin_volumes_Å3": {"Ta": 11.5, "Pt": 16.8, "Zn": 10.3}}, "ground_state": {"method": "r²SCAN", "program": "our DFT code", "energy_above_hull_meV_per_atom": 89, "magnetic_order": "none"}, "run_times": {"this_property": ["Our DFT code, r²SCAN single point with Bader charges (11 atoms, 600 k-points): 27 s on 16 vCPUs (Intel Xeon)."]}}